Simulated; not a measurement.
{"formula": "LaAu3F12", "space_group": "R-3c", "property": "spin–orbit splittings at the band edges", "method": {"name": "r²SCAN with spin–orbit coupling", "program": "dft", "known_error": "In our tests on 11 semiconductors with no atom heavier than tellurium, r²SCAN's split-off energies were typically 5% under the measured ones (in Carrier and Wei, arXiv:cond-mat/0403409), while its gaps are usually too narrow, and its spin splittings have had only one test against measurement (Sakano et al., arXiv:1205.3005)."}, "notes": ["The bands, and so the gap, were made self-consistent with spin–orbit coupling, with no atom moved.", "The crystal has an inversion, which with time reversal keeps every level twofold, so no band's spins are split.", "Coordinates of k are in the reciprocal axes of the conventional cell.", "The remaining notes are on the crystal's structure and ground state.", "In our tests on compounds of Rh, Ir, Pd, Pt or Au with oxygen or a halogen, the gap in r²SCAN was typically 30 to 50% narrower than HSE06's, which may itself be too wide.", "With spin–orbit coupling a gap in r²SCAN is usually too narrow, so it needn't be nearer the real one than the gap without."], "caution": "The crystal's structure or ground state is in some doubt; see the notes after the results.", "values": {"r²SCAN_gap_without_the_coupling_eV": 2.82, "r²SCAN_gap_with_the_coupling_eV": 2.69, "valence_top_at": "near k = (0, 0, 0.25)", "conduction_bottom_at": "near k = (0.42, 0.42, 0)", "valence_spin_splitting_meV": 0, "valence_spin_splitting_coefficient_α_eV_Å": 0, "conduction_spin_splitting_meV": 0, "conduction_spin_splitting_coefficient_α_eV_Å": 0}, "structure": {"cell": {"a": 10.636, "c": 16.287}, "sites": [["La", "6a", 0, 0, 0.25], ["Au", "18e", 0.4118, 0, 0.25], ["F", "18e", 0.2283, 0, 0.25], ["F", "18e", 0.5909, 0, 0.25], ["F", "36f", 0.0146, 0.1629, 0.8614]], "relaxed_in": "r²SCAN", "starting_structure": "a calculated one from the Open Quantum Materials Database"}, "ground_state": {"method": "r²SCAN", "program": "dft", "energy_above_hull_meV_per_atom": 0, "magnetic_order": "none"}, "notes_on_the_results": {"notes": ["Without the coupling, neither edge is a threefold level that lies clear of the other bands, so no split-off energy is given.", "The remaining notes are on the crystal's structure and ground state.", "The crystal's relaxation moved far from the starting structure.", "The ground state's band edges weren't searched for again with spin–orbit coupling, so its gap with that may be too wide."]}, "run_times": {"this_property": ["r²SCAN+SOC single point with band energies (32 atoms, 3×3×3 k-mesh, with a search for the band edges over many further k-points): 16 s on 16 vCPUs (AMD EPYC)."]}}